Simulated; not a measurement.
{"formula": "AgCdPuO5", "space_group": "C2/c", "property": "electric field gradients and quadrupole couplings", "method": {"name": "r²SCAN+U (U = 1 eV on Pu)", "program": "dft", "known_error": "In our tests on 74 crystals, none a known magnet or with a U, 83 quadrupole couplings lay typically 10% from the measured ones, but small ones can be far off, and in four salts with nearly degenerate d orbitals Fe's Mössbauer splittings were mostly 1.6 to 3 times too large."}, "notes": ["The gradients are for atoms at rest. Vzz is the tensor's principal value of largest size. A coupling is the size of eQVzz/h, for the isotope's tabulated quadrupole moment Q (Stone, IAEA, INDC(NDS)-0833, 2021). A site's number counts its element's sites in the structure's order.", "Spin–orbit coupling is left out, which can move the gradients at and beside Pu. In our tests it moved some heavy elements' by next to nothing, and Bi's in Bi₂Se₃ by over half.", "The gradients are those of the magnetic state, whose order, uneven filling of the orbitals or slight distortion can give a site a gradient or an asymmetry that the structure's symmetry forbids. Where it makes a site's atoms differ, the largest is given. An NQR line leaves out the hyperfine field of that order, which would split it.", "The remaining notes are on the crystal's structure and ground state.", "With spin–orbit coupling a gap in r²SCAN+U is usually too narrow, so it needn't be nearer the real one than the gap without.", "r²SCAN+U can choose the wrong magnetic order, or give one to a crystal that really has none."], "caution": "The crystal's structure or ground state is in some doubt; see the notes after the results.", "structure": {"cell": {"a": 7.28, "b": 10.566, "c": 7.108, "beta": 109.25}, "sites": [["Ag", "4e", 0, 0.5108, 0.25], ["Cd", "4e", 0, 0.0135, 0.25], ["Pu", "4c", 0.25, 0.25, 0], ["O", "4e", 0, 0.7937, 0.25], ["O", "8f", 0.0962, 0.3202, 0.121], ["O", "8f", 0.1977, 0.0615, 0.0928]], "relaxed_in": "r²SCAN+U (U = 1 eV on Pu)", "starting_structure": "a calculated one from the Alexandria database"}, "values": {"sites": {"Ag": {"Vzz_1e21_V_per_m2": -12.0, "asymmetry": 0.65}, "Cd": {"Vzz_1e21_V_per_m2": -15.8, "asymmetry": 0.28}, "Pu": {"Vzz_1e21_V_per_m2": null}, "O1": {"Vzz_1e21_V_per_m2": -5.54, "asymmetry": 0.53, "Vzz_axis": "at 89° to its shortest bond (to Pu)", "isotope": "17O", "quadrupole_coupling_size_MHz": 3.43, "highest_NQR_line_MHz": 0.98}, "O2": {"Vzz_1e21_V_per_m2": 5.2, "asymmetry": 0.16, "Vzz_axis": "towards a neighbouring Pu", "isotope": "17O", "quadrupole_coupling_size_MHz": 3.22, "highest_NQR_line_MHz": 0.96}, "O3": {"Vzz_1e21_V_per_m2": -3.45, "asymmetry": 0.4, "Vzz_axis": "at 71° to its shortest bond (to Cd)", "isotope": "17O", "quadrupole_coupling_size_MHz": 2.14, "highest_NQR_line_MHz": 0.622}}}, "ground_state": {"method": "r²SCAN+U", "program": "dft", "energy_above_hull_meV_per_atom": 186, "magnetic_order": "antiferromagnetic"}, "notes_on_the_results": {"notes": ["In 10²¹ V/m², Vzz comes out as +132 (asymmetry 0.48) at Pu. That isn't given as a value, since the f shell may be partly filled, and this calculation can't be relied on for which of its orbitals are filled.", "By Löwdin's projections, O1's p orbital along the axis of Vzz holds 1.68 electrons, and the two across it 1.55 each on average; O2's p orbital along the axis of Vzz holds 1.43 electrons, and the two across it 1.54 each on average; O3's p orbital along the axis of Vzz holds 1.72 electrons, and the two across it 1.63 each on average. These counts move charge from anions to cations, so they compare only between sites with like neighbours, and to about 0.03 electron. In our tests an imbalance of under 0.2 electron followed the gradient poorly.", "The remaining notes are on the crystal's structure and ground state.", "The ground state's moments on plutonium are the spins alone, without the orbital moments that spin–orbit coupling brings. The real moments on plutonium, and their order, may be quite different, or they may vanish.", "The electrons with a U may settle in several states, and this is the lowest that a search found in this cell.", "The ground state's band edges weren't searched for again with spin–orbit coupling, so its gap with that may be too wide."]}, "run_times": {"this_property": ["r²SCAN+U single point with electric field gradients (32 atoms, 90 k-points, spin-polarised): 59 s on 16 vCPUs (AMD EPYC).", "r²SCAN+U single point (32 atoms, 90 k-points, spin-polarised): 65 s on 16 vCPUs (AMD EPYC).", "Together these used 33 vCPU-minutes."]}}